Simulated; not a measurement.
{"formula": "ScPt2In", "space_group": "Fm-3m", "property": "vacancy", "of": {"defect": "Sc vacancy", "charge": 0}, "method": {"name": "r²SCAN supercell, relaxed in a fixed cell", "program": "dft", "known_error": "In 25 pure metals the vacancy's energy was 0.3 eV from the measured one on average and up to 1.1 eV off; no alloy or metallic compound was checked, and of magnetic compounds only two oxides, whose O vacancies were 0.3 and 0.9 eV too high."}, "notes": ["It is in a supercell of 48 atoms that repeats every 9.3 Å.", "In the compound the chemical potential of Sc is at most its element's, and wherever it is lower, the vacancy costs less by as much.", "The values leave out spin–orbit coupling.", "The remaining notes are on the crystal's structure and ground state.", "A real form can lie above another if it is made at high pressure or temperature. DFT can also misrank two forms, as r²SCAN puts rutile above anatase, and hcp Co above bcc."], "structure": {"cell": {"a": 6.547}, "sites": [["Sc", "4a", 0, 0, 0], ["Pt", "8c", 0.25, 0.25, 0.25], ["In", "4b", 0.5, 0.5, 0.5]], "relaxed_in": "r²SCAN", "starting_structure": "a calculated one from the Materials Project"}, "values": {"formation_energy_with_its_atom_put_in_its_element_eV": 3.5, "the_same_with_no_atom_moved_eV": 3.87, "element_as": "hcp Sc (space group P6_3/mmc, ferromagnetic in r²SCAN, unlike the real metal; the moments lower that metal by about 40 meV per Sc atom)", "change_of_net_moment_muB": 0.0}, "ground_state": {"method": "r²SCAN", "program": "dft", "energy_above_hull_meV_per_atom": 12, "magnetic_order": "none"}, "notes_on_the_results": {"notes": ["Relaxing moves the nearest atoms: 8 Pt by 0.12 to 0.22 Å outwards; 6 In by between 0.52 Å inwards and 0.12 Å outwards.", "The vacancy is set against the supercell relaxed without it, which lies 0.17 eV under the undistorted crystal. A learned potential (PET-OMat) gave DFT its first guess. It also pushed the atoms around this vacancy to look for other minima, and the lowest that it reached in that way led DFT to a higher form. From the undistorted crystal, DFT reached the same energy. Also relaxed: the same site from a pushed guess, 0.01 eV higher (its largest move is Pt's 1.04 Å and its shortest new contact is Pt–Pt at 2.82 Å).", "The remaining notes are on the crystal's structure and ground state.", "The crystal lies 12 meV per atom above another structure of this formula, one from our own calculations in space group Pmma."]}, "run_times": {"this_property": ["The learned potential PET-OMat, relaxations of a supercell with a vacancy (47 atoms, 1 defect position): 32 s on 16 vCPUs (AMD EPYC).", "r²SCAN relaxation in a fixed cell, 4 runs (18 k-points): from 23 s (48 atoms, 5 steps) to 86 s (47 atoms, 8 steps) on 16 vCPUs (AMD EPYC), summing to 3.2 min.", "r²SCAN single point, 11 runs: from 19 s (47 atoms, 18 k-points) to 3.6 min (47 atoms, 192 k-points) on 16 vCPUs (AMD EPYC), summing to 11 min.", "r²SCAN single point (4 atoms, 6×6×6 k-mesh): 5 s on 4 vCPUs (AMD EPYC).", "Together these used 4.0 vCPU-hours.", "Its runs, timed or not, include those on the perfect crystal, but not any shared ones behind its element's energy."]}}